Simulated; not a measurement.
{"formula": "YCr6Si6", "space_group": "Amm2", "property": "plasma frequency and Fermi velocity", "method": {"name": "r²SCAN", "program": "The DFT code and BoltzTraP2 26.3.1", "known_error": "In our tests on 28 metals, its plasma frequencies missed the measured ones by 13% in the median and were mostly too high, most of all in the magnets Fe and FeSn, at 1.7 and 2.6 times the measured."}, "notes": ["BoltzTraP2 interpolated the bands from 693 irreducible k-points. The sums over the Fermi surface are at 300 K, without spin–orbit coupling. The plasma frequency is Drude's, unscreened. All electrons are taken to have one mean free path λ, which isn't calculated. Correlations that make electrons heavier are left out.", "These are the figures of the magnetic order that is given, and can change much with that order.", "The remaining notes are on the crystal's structure and ground state.", "r²SCAN puts the magnetic metals Cr, Fe and Co too low in energy beside many of their compounds, so one that has been made can seem unstable, most of all where that element is among its competing phases.", "A non-collinear magnetic order, of which none was calculated, may be lower.", "r²SCAN can give a metal moments that are too large, or that the real one lacks, and can choose the wrong order."], "structure": {"cell": {"a": 8.068, "b": 8.966, "c": 5.074}, "sites": [["Y", "2a", 0, 0, 0], ["Cr", "4c", 0.2501, 0, 0.4801], ["Cr", "8f", 0.2527, 0.2438, 0.2583], ["Si", "4c", 0.352, 0, 0.9746], ["Si", "4d", 0, 0.1649, 0.5076], ["Si", "4e", 0.5, 0.1587, 0.517]], "relaxed_in": "r²SCAN", "starting_structure": "a guess, made by putting other elements into a known structure and scaling its cell"}, "values": {"plasma_frequency_eV": 1.71, "rms_fermi_velocity_1e5_m_per_s": 1.91, "resistivity_times_mean_free_path_1e-16_ohm_m2": 36.5, "lowest_plasma_frequency_eV": 1.23, "highest_plasma_frequency_eV": 2.04, "resistivity_times_mean_free_path_along_best_axis_1e-16_ohm_m2": 27.0, "resistivity_times_mean_free_path_along_worst_axis_1e-16_ohm_m2": 56.7}, "ground_state": {"method": "r²SCAN", "program": "dft", "energy_above_hull_meV_per_atom": 110, "magnetic_order": "antiferromagnetic"}, "notes_on_the_results": {"notes": ["The plasma frequency is 2.04 eV along a, 1.77 along b and 1.23 along c, with a root mean square of 1.71. On their own k-mesh, these sums have 0.43 states per eV and atom at the Fermi level.", "The resistivity times λ is 27.0 × 10⁻¹⁶ Ω m² along a, 36.3 along b and 56.7 along c, with a harmonic mean of 36.5.", "The remaining notes are on the crystal's structure and ground state.", "The crystal's relaxation began in space group P6/mmm with 13 atoms in the primitive cell, and didn't keep that symmetry."]}, "run_times": {"this_property": ["r²SCAN single point with band energies, 8 runs (26 atoms, 240 k-points, spin-polarised): from 79 s (bands at 52 k-points) to 4.0 min (bands at 320 k-points) on 16 vCPUs (AMD EPYC), summing to 22 min.", "BoltzTraP2, band interpolation and Boltzmann transport, 4 runs (26 atoms, 18 bands): from 3 s (52 irreducible k-points) to 5 s (693 irreducible k-points) on 4 vCPUs (AMD EPYC), summing to 16 s.", "Together these used 5.9 vCPU-hours."]}}